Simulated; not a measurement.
{"formula": "Bi2B8O15", "space_group": "P2_1", "property": "refractive index and optical absorption", "method": {"name": "r²SCAN by independent particles, moved to HSE06's gap, without excitons, local fields, phonons or spin–orbit coupling", "program": "dft", "known_error": "In our tests on 54 crystals with direct gaps over 1.2 eV, it missed the refractive index measured below the gap by 3% on average, while Abbe numbers were about a quarter too high, and absorption near the edge was often only half the measured."}, "notes": ["If p, d or f levels of Bi form a band edge, spin–orbit coupling mixes them, which can brighten a weak or forbidden transition, though not one that parity forbids, and can shrink the spread between polarisations.", "The onsets share the error of HSE06's gap. In our tests on 56 compounds of Tl, Pb or Bi, HSE06 without spin–orbit coupling missed the measured gap by 0.5 eV on average, and was usually too wide.", "Coordinates of k are in the reciprocal axes of the conventional cell.", "The remaining notes are on the crystal's structure and ground state.", "With spin–orbit coupling a gap in r²SCAN is usually too narrow, so it needn't be nearer the real one than the gap without."], "caution": "Some of these results are doubtful; see the notes after them.", "values": {"refractive_index_at_long_wavelengths": 1.71, "electronic_permittivity": 2.94, "refractive_index_at_589_nm": 1.74, "refractive_index_at_589_nm_by_polarisation": {"along b": 1.71, "at 25° from a": 1.71, "at 10° from c": 1.79}, "birefringence_at_long_wavelengths": 0.076, "birefringence_at_589_nm": 0.08, "abbe_number": 44, "onset_of_direct_absorption_at_1_per_μm_eV": 6.32, "onset_above_band_gap_eV": 0.44, "onset_of_direct_absorption_at_10_per_μm_eV": 6.46, "direct_absorption_at_589_nm_per_μm": 0, "efficiency_of_an_ideal_solar_cell_0.5_μm_thick_by_direct_absorption_percent": 0.0}, "structure": {"cell": {"a": 4.324, "b": 22.235, "c": 6.489, "beta": 105.02}, "sites": [["Bi", "2a", 0.112, 0, 0.3948], ["Bi", "2a", 0.3243, 0.1366, 0.165], ["B", "2a", 0.0442, 0.3204, 0.2809], ["B", "2a", 0.0658, 0.2944, 0.9301], ["B", "2a", 0.072, 0.1385, 0.5827], ["B", "2a", 0.1153, 0.2513, 0.588], ["B", "2a", 0.1876, 0.8861, 0.0107], ["B", "2a", 0.216, 0.4979, 0.2349], ["B", "2a", 0.349, 0.6354, 0.2017], ["B", "2a", 0.3632, 0.9958, 0.9821], ["O", "2a", 0.0867, 0.3063, 0.4884], ["O", "2a", 0.0995, 0.096, 0.4169], ["O", "2a", 0.1048, 0.1987, 0.4852], ["O", "2a", 0.1109, 0.0021, 0.7825], ["O", "2a", 0.1124, 0.8441, 0.1482], ["O", "2a", 0.1177, 0.8723, 0.7951], ["O", "2a", 0.1543, 0.2522, 0.8064], ["O", "2a", 0.1601, 0.2838, 0.1468], ["O", "2a", 0.1728, 0.641, 0.9963], ["O", "2a", 0.2435, 0.6344, 0.3805], ["O", "2a", 0.3251, 0.1304, 0.7819], ["O", "2a", 0.3209, 0.4971, 0.0551], ["O", "2a", 0.3242, 0.9378, 0.0918], ["O", "2a", 0.3392, 0.0405, 0.1433], ["O", "2a", 0.3933, 0.4944, 0.4403]], "relaxed_in": "r²SCAN", "starting_structure": "a calculated one from the Materials Project"}, "ground_state": {"method": "r²SCAN", "program": "dft", "energy_above_hull_meV_per_atom": 10, "magnetic_order": "none"}, "notes_on_the_results": {"notes": ["Every transition is moved up by 0.82 eV, which makes the least direct gap 6.21 eV, as in HSE06. The band gap in HSE06 is 5.88 eV, and without phonons nothing is absorbed between the two.", "The transition across r²SCAN's least direct gap, at the zone-boundary point k = (0.5, 0, −0.5), is weak: its Kane energy 2|p|²/m is 0.06 eV, as a mean over polarisations. That is summed over the 2 transitions within about 0.03 eV of the lowest. The first transition at that point whose mean Kane energy is 1 eV or more lies 0.25 eV higher.", "Some polarisation reaches 1 per μm at 6.30 eV, and at 6.39 eV all of them do, a spread of 0.09 eV. The first polarisation lies along b and the last at 11° from c, 90° apart.", "Up to 13 eV, the mean ε₂, smoothed, has peaks of 3.2 at 7.3 eV, 3.1 at 8.0 eV and 3.4 at 9.3 eV.", "Spin–orbit coupling, which is left out, narrows the least direct gap by 0.79 eV, and may move the onsets by as much.", "The remaining notes are on the crystal's structure and ground state.", "The ground state's band edges weren't searched for again with spin–orbit coupling, so its gap with that may be too wide.", "Without spin–orbit coupling, a wide gap in r²SCAN of an oxide of Bi is typically within about 10% of the measured edge of absorption."]}, "run_times": {"this_property": ["HSE06 single point with band energies (50 atoms, 12 k-points, bands at 7 k-points): 81 s on 32 vCPUs (AMD EPYC).", "r²SCAN single point with independent-particle optics, 2 runs (50 atoms, 30 k-points): 40 s (1 k-point for the optics, 88 empty bands) and 14 min (136 empty bands) on 16 vCPUs (AMD EPYC).", "Together these used 4.7 vCPU-hours."]}}